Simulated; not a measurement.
{"formula": "BaInSn4", "space_group": "F-43m", "property": "Bader charges", "method": {"name": "r²SCAN, with Bader's analysis of the density", "program": "our DFT code", "known_error": "In our tests on over 100 crystals, our DFT code's and VASP's mean charges of an element differed by 0.01 e in the median, and by about 0.3 e at most, in perchlorates, where our DFT code's match a calculation with all the electrons."}, "notes": ["A Bader charge is not an oxidation state: in a salt it's usually smaller, and in an alloy it also counts how the atoms share the space.", "Our own script averages the atoms' charges, and gives any maximum of the density on a bond between two like atoms of a non-metal or metalloid to those atoms.", "Electrons between the atoms, as in an electride, count as an atom's unless the density has a maximum there.", "The values leave out spin–orbit coupling.", "The remaining notes are on the crystal's structure and ground state.", "r²SCAN puts grey tin, the reference for Sn, about 0.1 eV per atom too far below white tin, the metal (against the real difference in Mehl et al., arXiv:2010.07168). So a metal's formation energy can be about 0.1 eV too high for each Sn atom, as our fit to measured intermetallics also finds, with a wide scatter. That changes its energy above the hull only where elemental Sn is a competing phase."], "structure": {"cell": {"a": 9.011}, "sites": [["Ba", "4a", 0, 0, 0], ["In", "4c", 0.25, 0.25, 0.25], ["Sn", "16e", 0.6261, 0.6261, 0.6261]], "relaxed_in": "r²SCAN", "starting_structure": "a calculated one from the Alexandria database"}, "values": {"mean_charges_e": {"Ba": 1.21, "In": 0.11, "Sn": -0.33}, "mean_basin_volumes_Å3": {"Ba": 28.2, "In": 31.5, "Sn": 30.8}}, "ground_state": {"method": "r²SCAN", "program": "our DFT code", "energy_above_hull_meV_per_atom": 143, "magnetic_order": "none"}, "notes_on_the_results": {"notes": ["The remaining notes are on the crystal's structure and ground state.", "Another structure of this formula, one from Alexandria in space group Immm, lies 97 meV per atom below the crystal."]}, "run_times": {"this_property": ["Our DFT code, r²SCAN single point with Bader charges (6 atoms, 8×8×8 k-mesh): 9 s on 4 vCPUs (Intel Xeon)."]}}